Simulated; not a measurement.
{"formula": "ThNi2P2", "space_group": "Pnma", "property": "electric field gradients and quadrupole couplings", "method": {"name": "r²SCAN", "program": "our DFT code", "known_error": "In our tests on 74 crystals, 83 quadrupole couplings of various elements lay typically 10% from the measured ones, and within 25% four times in five, though small ones can be far off."}, "notes": ["The gradients are for atoms at rest. Vzz is the tensor's principal value of largest size. A coupling is the size of eQVzz/h, for the isotope's tabulated quadrupole moment Q (Stone, IAEA, INDC(NDS)-0833, 2021). A site's number counts its element's sites in the structure's order.", "Spin–orbit coupling is left out, which can move the gradients at and beside Th. In our tests it moved some heavy elements' by next to nothing, and Bi's in Bi₂Se₃ by over half.", "We haven't compared a gradient at Th with measurement, so the known error doesn't cover it."], "caution": "Some of these results are doubtful; see the notes after them.", "structure": {"cell": {"a": 8.335, "b": 3.902, "c": 9.744}, "sites": [["Th", "4c", 0.2414, 0.25, 0.1698], ["Ni", "4c", 0.0421, 0.25, 0.8794], ["Ni", "4c", 0.0824, 0.25, 0.4508], ["P", "4c", 0.3536, 0.25, 0.4501], ["P", "4c", 0.4731, 0.25, 0.8384]], "relaxed_in": "r²SCAN", "starting_structure": "a calculated one from the Materials Project"}, "values": {"sites": {"Th": {"Vzz_1e21_V_per_m2": -7.56, "asymmetry": 0.39, "isotope": "229Th", "quadrupole_coupling_size_MHz": 568, "highest_NQR_line_MHz": 166}, "Ni1": {"Vzz_1e21_V_per_m2": 2.65, "asymmetry": 0.51, "Vzz_axis": "towards a neighbouring P", "isotope": "61Ni", "quadrupole_coupling_size_MHz": 10.4, "highest_NQR_line_MHz": 5.41}, "Ni2": {"Vzz_1e21_V_per_m2": 1.79, "asymmetry": 0.31, "Vzz_axis": "at 28° to its shortest bond (to P)", "isotope": "61Ni", "quadrupole_coupling_size_MHz": 7.0, "highest_NQR_line_MHz": 3.55}, "P1": {"Vzz_1e21_V_per_m2": 3.45, "asymmetry": 0.79}, "P2": {"Vzz_1e21_V_per_m2": -1.54, "asymmetry": 0.05}}}, "ground_state": {"method": "r²SCAN", "program": "our DFT code", "energy_above_hull_meV_per_atom": 0, "magnetic_order": "none"}, "notes_on_the_results": {"notes": ["By Löwdin's projections, Ni1's d orbitals hold 8.86 electrons, and dxy + dx²−y² − (dxz + dyz)/2 − dz² is +0.04, with z along the axis of Vzz; Ni2's d orbitals hold 8.85 electrons, and dxy + dx²−y² − (dxz + dyz)/2 − dz² is +0.06, with z along the axis of Vzz. These counts move charge from anions to cations, so they compare only between sites with like neighbours, and to about 0.03 electron. A positive imbalance makes Vzz more positive, but uneven p orbitals, which aren't counted, often outweigh it.", "The gradient at Ni1 and Ni2 is less sure than the known error says. In our repeats of gradients over 0.3 × 10²¹ V/m² that passed our other checks, our DFT code's and VASP's sizes differed by over a quarter at 17 of 48 sites of Ni and 12 of 44 of Ir, against 4% of all others.", "At Th, P1 and P2, a coarser mesh of k-points may change the gradient by up to a quarter, or by 0.04 × 10²¹ V/m² where it is small.", "The remaining notes are on the crystal's structure and ground state.", "Learned potentials relaxed some other structures of this formula and put them higher, and DFT didn't calculate them, so one may still be lower."]}, "run_times": {"this_property": ["Our DFT code, r²SCAN single point with electric field gradients, 2 runs (20 atoms): 20 s (288 k-points) and 42 s (600 k-points) on 16 vCPUs (AMD EPYC).", "Our DFT code, r²SCAN single point (20 atoms, 288 k-points): 30 s on 16 vCPUs (AMD EPYC).", "Together these used 25 vCPU-minutes."]}}